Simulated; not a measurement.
{"formula": "La6In5Sb", "space_group": "Immm", "property": "plasma frequency and Fermi velocity", "method": {"name": "r²SCAN", "program": "The DFT code and BoltzTraP2 26.3.1", "known_error": "In our tests on 28 metals, its plasma frequencies missed the measured ones by 13% in the median and were mostly too high, most of all in the magnets Fe and FeSn, at 1.7 and 2.6 times the measured."}, "notes": ["BoltzTraP2 interpolated the bands from 1874 irreducible k-points. The sums over the Fermi surface are at 300 K, without spin–orbit coupling. The plasma frequency is Drude's, unscreened. All electrons are taken to have one mean free path λ, which isn't calculated. Correlations that make electrons heavier are left out."], "structure": {"cell": {"a": 5.233, "b": 8.888, "c": 15.827}, "sites": [["La", "4g", 0, 0.2578, 0], ["La", "8l", 0, 0.2441, 0.3371], ["In", "2b", 0, 0.5, 0.5], ["In", "4i", 0, 0, 0.1647], ["In", "4j", 0.5, 0, 0.317], ["Sb", "2c", 0.5, 0.5, 0]], "relaxed_in": "r²SCAN", "starting_structure": "a calculated one from the Alexandria database"}, "values": {"plasma_frequency_eV": 3.02, "rms_fermi_velocity_1e5_m_per_s": 3.93, "resistivity_times_mean_free_path_1e-16_ohm_m2": 23.2, "lowest_plasma_frequency_eV": 2.8, "highest_plasma_frequency_eV": 3.17, "resistivity_times_mean_free_path_along_best_axis_1e-16_ohm_m2": 22.8, "resistivity_times_mean_free_path_along_worst_axis_1e-16_ohm_m2": 24.0}, "ground_state": {"method": "r²SCAN", "program": "dft", "energy_above_hull_meV_per_atom": 83, "magnetic_order": "none"}, "notes_on_the_results": {"notes": ["The plasma frequency is 3.17 eV along c, 3.09 along a and 2.80 along b, with a root mean square of 3.02. On their own k-mesh, these sums have 0.69 states per eV and atom at the Fermi level.", "The resistivity times λ is 22.8 × 10⁻¹⁶ Ω m² along a, 22.9 along c and 24.0 along b, with a harmonic mean of 23.2."]}, "run_times": {"this_property": ["r²SCAN single point with band energies, 9 runs (12 atoms, 135 k-points): from 11 s (bands at 50 k-points) to 2.0 min (bands at 1,874 k-points) on 16 vCPUs, summing to 5.7 min.", "BoltzTraP2, band interpolation and Boltzmann transport, 5 runs (12 atoms): from 4 s (9 bands, 50 irreducible k-points) to 24 s (10 bands, 1,874 irreducible k-points) on 4 vCPUs (AMD EPYC), summing to 41 s.", "Together these used 94 vCPU-minutes."]}}